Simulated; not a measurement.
{"formula": "Ac2GeAt2", "space_group": "R-3m", "property": "spin–orbit splittings at the band edges", "method": {"name": "r²SCAN with spin–orbit coupling", "program": "dft", "known_error": "In our tests on 11 semiconductors with no atom heavier than tellurium, r²SCAN's split-off energies were typically 5% under the measured ones (in Carrier and Wei, arXiv:cond-mat/0403409), while its gaps are usually too narrow, and its spin splittings have had only one test against measurement (Sakano et al., arXiv:1205.3005)."}, "notes": ["The bands, and so the gap, were made self-consistent with spin–orbit coupling, with no atom moved.", "The crystal has an inversion, which with time reversal keeps every level twofold, so no band's spins are split.", "Coordinates of k are in the reciprocal axes of the conventional cell.", "The remaining notes are on the crystal's structure and ground state.", "Nearly all the compounds of At from which the hull is built are copies of like elements' compounds, so a missing competing phase is likelier than usual.", "Spin–orbit coupling, left out unless a result names it, is strong in At. In our r²SCAN tests it raised four astatides' formation energies by 0.2 eV per At atom, lowered KAtF₄'s by as much, and narrowed the astatides' gaps by up to 0.9 eV.", "With spin–orbit coupling a gap in r²SCAN+rVV10 is usually too narrow, so it needn't be nearer the real one than the gap without."], "caution": "The crystal's structure or ground state is in some doubt; see the notes after the results.", "structure": {"cell": {"a": 4.665, "c": 33.914}, "sites": [["Ac", "6c", 0, 0, 0.3841], ["Ge", "3a", 0, 0, 0], ["At", "6c", 0, 0, 0.2162]], "relaxed_in": "r²SCAN+rVV10", "starting_structure": "a guess, made by putting other elements into another crystal's structure, with its cell estimated from like compounds, by learned potentials and a fit to DFT's volumes"}, "values": {"r²SCAN_gap_without_the_coupling_eV": 0.68, "r²SCAN_gap_with_the_coupling_eV": 0.55, "valence_top_at": "zone-boundary point k = (0.5, 0, 0.5)", "conduction_bottom_at": "zone-boundary point k = (0.5, 0, 0.5)", "valence_spin_splitting_meV": 0, "valence_spin_splitting_coefficient_α_eV_Å": 0, "conduction_spin_splitting_meV": 0, "conduction_spin_splitting_coefficient_α_eV_Å": 0}, "ground_state": {"method": "r²SCAN+rVV10", "program": "dft", "energy_above_hull_meV_per_atom": 0, "magnetic_order": "none"}, "notes_on_the_results": {"notes": ["Without the coupling, neither edge is a threefold level that lies clear of the other bands, so no split-off energy is given.", "The remaining notes are on the crystal's structure and ground state.", "At its size, the gap in r²SCAN+rVV10 is typically 20 to 40% too narrow, by our tests, and can be under half the real one."]}, "run_times": {"this_property": ["r²SCAN single point, 2 runs (5 atoms): 10 s (50 k-points) and 23 s (242 k-points) on 4 vCPUs (Intel Xeon).", "r²SCAN single point with band energies, 2 runs (5 atoms, 121 k-points): 21 s (bands at 28 k-points) and 35 s (bands at 89 k-points) on 4 vCPUs (Intel Xeon).", "r²SCAN+SOC single point with band energies (5 atoms, 100 k-points, with a search for the band edges over many further k-points): 2.5 min on 16 vCPUs (Intel Xeon).", "Together these used 45 vCPU-minutes."]}}